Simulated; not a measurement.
{"subject": "A step of wet etching: the Si–Si bond of Si(OH)₃–Si(GeH₃)₃, attacked in water by water, with 3 further water molecules", "context": "The cluster is a free molecule that stands for one site of SiGe, with no lattice to hold it. The etchant is met in rinses and every aqueous bath. Clusters and etchants are crossed systematically, so this needn't be a workable etch, and one step's rate isn't a film's etch rate.", "cluster_smiles": "O[Si:1](O)(O)[Si:2]([GeH3])([GeH3])[GeH3]", "etchant_smiles": "[OH2:3]", "numbered_atoms": "1 is the centre, 2 leaves it, and 3 or an atom like it attacks. Protons on N, O, S and halogens are free to move, so the names are of the starting forms.", "total_charge": 0, "method": {"search": "A learned potential (OrbMol-v2), with a correction for the solvent that we fitted to DFT, searched at random for the complexes, intermediates and saddles, with protons passing directly or by way of the other molecules. It kept only paths on which the named etchant breaks the named bond, though a water may bind the centre too, and which leave the cluster's other bonds whole. So an attack by another of the molecules, on another bond or on a capping group may be faster. Most of that search ran on a quicker network that we taught to copy the potential, which then refined the lowest. All structures are closed shells, so no path by way of radicals, or of the solid's own electrons and holes, was searched.", "structures_and_vibrations": "B3LYP-D4 in PySCF, in a C-PCM continuum of water with SMD's radii (but at least 2 Å for metals), then converged the lowest candidates, followed each saddle downhill to both its ends by relaxations in short steps, and gave the vibrations, by differences of its forces. Its basis is def2-SVP on H to F, and def2-TZVP on heavier atoms without the main groups' f functions, with diffuse functions on N, chalcogens and halogens. Every structure, vibration and energy here is from DFT or beyond. ", "energies": "Final energies are single points by PySCF, in the def2-TZVPD basis with density fitting, in SMD's continuum of water at 25 °C, with SMD18's radii for Br and I and at least 2 Å for each metal. Elements past Kr have def2's scalar-relativistic core potentials, and there is no other relativity, no spin–orbit coupling and no counterpoise correction. The second continuum is C-PCM, with 1.2 times the van der Waals radii (1.32 Å for H, and at least 2.4 Å for metals) and no surface tensions. The values in a vacuum are on the same structures. There most ions with two or more negative charges don't bind their last electrons, which only the basis holds in. CCSD(T) is a composite estimate of its basis limit in a vacuum, with ωB97M-V's solvation energy added: Hartree–Fock in quadruple zeta, MP2's correlation extrapolated from triple and quadruple zeta (both by PySCF), and Psi4's DLPNO-CCSD(T) less its local MP2 in triple zeta, with its normal cut-offs, but for a tight one on pairs and looser ones on triples. The bases are jun-cc-pV(n+d)Z for H, B to F and Al to Cl, cc-pwCVnZ for the d block, and aug-cc-pwCVnZ less its highest diffuse shell for the heavier p block, with core potentials from Cu on. The d block's outer cores and the heavier p block's d shells are correlated, and other cores are frozen. On 14 small reactions of ours, the local approximation was 0.014 eV (0.6% of their mean size) from canonical CCSD(T) on average, and at most 0.04 eV (3%), and bound every complex a little too weakly.", "charges_and_bond_orders": "Charges, Wiberg's bond orders (both in intrinsic atomic orbitals) and frontier levels are ωB97M-V's in SMD. Atoms are numbered by their lines in that point's own structure, and angles are in degrees.", "free_energies": "A free energy adds to each method's energy the zero-point and thermal terms of a rigid rotor and harmonic oscillator, with Grimme's free-rotor entropy for soft modes, at 1 mol/L. Each state is the lowest arrangement that was found for it, with no symmetry number or entropy of conformers, so values are for one bond. Changes of conformer and of hydrogen bonds, the moves of protons away from an intermediate's centre or within the reactants' and products' complexes, and a metal's uptake of water are all taken to be fast.", "barriers_and_rates": "The barrier is the largest rise in free energy along the path, from the separate reactants, their complex, or any intermediate that is reached before that rise's top. B3LYP-D4, with estimated thermal terms, judges which minima off the path are so reached. But where such a minimum seemed deep enough to raise the barrier, and its way in lay within about 30 kJ/mol of that top, ωB97M-V at 25 °C settles it for all methods. Every method's barrier is along the path that is lowest by ωB97M-V, which needn't be its own lowest. Rates are Eyring's, with no tunnelling or recrossing. The continuum is that of pure water at 25 °C at every temperature, which is a rough stand-in for a hot or concentrated bath, and its own entropy is counted in the energy. Bringing molecules together costs a gas's entropy here, so a barrier from the separate reactants probably grows too fast with temperature, by roughly 15 kJ/mol in 100 K, and these rates give no reliable activation energy."}, "known_errors": "These calculations missed their check against measurements, in every method. On 31 measured rates of molecules in water, ωB97M-V's barriers are 13 kJ/mol (17%) off on average, which is over a hundredfold in rate. It orders 49 of 53 clearly different pairs of molecules' rates rightly, but its differences are about as far off as the measured ones are large. Against 19 etch rates of Si, Ge and their compounds, each taken as one site's barrier, it's 27 kJ/mol (30%) off, and orders only 16 of 21 clear pairs rightly, so it doesn't predict selectivities. Its 22 activation energies are 30 kJ/mol (51%) too low on average. No molecule tested an oxidation, fluoride's attack on Si, or any bond of Si or Ge but Si–O, and nothing tested HfO₂, ZrO₂, a low-k film or any III–V compound but AlN. For Si–Si and Si–H bonds, ωB97M-V's barriers are 4 kJ/mol (5%) off on average against five etch rates of silicon, in baths with no oxidant. In our own tests, three new searches in place of the one, with an earlier and less thorough way of following them up, moved 102 barriers by 4 kJ/mol (6%) on average, 13 of them by over 10, and by at most 26. Converging and vibrating the structures again in a triple-zeta basis on every atom moved 21 smaller cases' barriers by 1.2 kJ/mol (1.4%) on average, and by at most 4. The forces leave out the grid's response. Adding it, on a finer grid, moved 34 structures' free energies by 0.3 kJ/mol on average (0.4% of a typical barrier), and by at most 3.", "separate_reactants": {"about": "The zero of every level is the cluster alone at 1 mol/L, and the etchant together with its waters at 13.8 mol/L, which is pure water's 55.3 shared among such clusters, each in the continuum.", "cluster": {"centre": "Si2", "centre's_charge": 1.58, "centre's_neighbours": [{"atoms": "Si2–Si5", "group": "Si(Ge)(Ge)(Ge), which leaves", "length_ang": 2.329, "bond_order": 0.88, "charge": -0.16}, {"atoms": "Si2–O1", "group": "OH", "length_ang": 1.65, "bond_order": 0.76, "charge": -0.91, "hydrogen_bonds_accepted": 0, "angle_from_the_leaving_atom": 106}, {"atoms": "Si2–O3", "group": "OH", "length_ang": 1.651, "bond_order": 0.74, "charge": -0.91, "hydrogen_bonds_accepted": 0, "angle_from_the_leaving_atom": 114}, {"atoms": "Si2–O4", "group": "OH", "length_ang": 1.651, "bond_order": 0.74, "charge": -0.91, "hydrogen_bonds_accepted": 0, "angle_from_the_leaving_atom": 113}], "highest_filled_eV": -9.488, "lowest_empty_eV": 0.775}, "etchant_with_its_waters": {"molecules": "4 H₂O", "highest_filled_eV": -11.552}}, "mechanism": "direct: no adduct of the new group was found to lie on the path", "lowest_path_found": [{"point": "the reactants' complex", "molecules": "Ge₃Si₂H₁₂O₃ + 4 H₂O", "free_energy_at_25_C_kJ_per_mol": {"ωB97M-V": 4.3, "PBE0-D3(BJ)": -1.8, "r²SCAN-D4": -0.9, "LC-ωPBE-D3(BJ)": 5.1, "ωB97M-V in C-PCM": 15.9}, "energy_without_thermal_terms_by_ωB97M-V_kJ_per_mol": -53.5, "centre": "Si2", "centre's_charge": 1.6, "centre's_neighbours": [{"atoms": "Si2–Si5", "group": "Si(Ge)(Ge)(Ge), which leaves", "length_ang": 2.342, "bond_order": 0.85, "charge": -0.18}, {"atoms": "Si2–O1", "group": "OH", "length_ang": 1.655, "bond_order": 0.71, "charge": -0.91, "hydrogen_bonds_accepted": 1, "angle_from_the_leaving_atom": 110}, {"atoms": "Si2–O3", "group": "OH", "length_ang": 1.636, "bond_order": 0.78, "charge": -0.93, "hydrogen_bonds_accepted": 0, "angle_from_the_leaving_atom": 112}, {"atoms": "Si2–O4", "group": "OH", "length_ang": 1.643, "bond_order": 0.76, "charge": -0.93, "hydrogen_bonds_accepted": 0, "angle_from_the_leaving_atom": 111}], "imaginary_modes_counted_as_real_per_cm": ["15i"]}, {"point": "saddle 1", "what": "Between the two ends of its descents, Si2–O12 forms, Si2–Si5 breaks and H31 moves from O12 to O10.", "unstable_mode_per_cm": "360i", "that_mode_mostly_changes": ["O12–H31", "O10–H31"], "free_energy_at_25_C_kJ_per_mol": {"ωB97M-V": 83.4, "PBE0-D3(BJ)": 79.6, "r²SCAN-D4": 73.0, "LC-ωPBE-D3(BJ)": 96.8, "ωB97M-V in C-PCM": 88.2}, "energy_without_thermal_terms_by_ωB97M-V_kJ_per_mol": 35.0, "centre": "Si2", "centre's_charge": 1.79, "centre's_neighbours": [{"atoms": "Si2–Si5", "group": "Si(Ge)(Ge)(Ge), which leaves", "length_ang": 2.89, "bond_order": 0.39, "charge": -0.33}, {"atoms": "Si2–O1", "group": "OH", "length_ang": 1.657, "bond_order": 0.74, "charge": -0.9, "hydrogen_bonds_accepted": 0, "angle_from_the_leaving_atom": 87}, {"atoms": "Si2–O3", "group": "OH", "length_ang": 1.661, "bond_order": 0.73, "charge": -0.91, "hydrogen_bonds_accepted": 0, "angle_from_the_leaving_atom": 87}, {"atoms": "Si2–O4", "group": "OH", "length_ang": 1.644, "bond_order": 0.74, "charge": -0.93, "hydrogen_bonds_accepted": 0, "angle_from_the_leaving_atom": 87}, {"atoms": "Si2–O12", "group": "OH", "length_ang": 1.754, "bond_order": 0.53, "charge": -0.8, "hydrogen_bonds_accepted": 1, "angle_from_the_leaving_atom": 179}], "other_changing_bonds": [{"atoms": "O10–H31", "length_ang": 1.154, "bond_order": 0.47}, {"atoms": "O12–H31", "length_ang": 1.267, "bond_order": 0.36}]}, {"point": "intermediate 1", "what": "an intermediate with the bond broken and a new group on the centre", "molecules": "SiH₄O₄ + Ge₃SiH₉⁻ + H₃O⁺ + 2 H₂O", "free_energy_at_25_C_kJ_per_mol": {"ωB97M-V": 47.0, "PBE0-D3(BJ)": 41.6, "r²SCAN-D4": 35.2, "LC-ωPBE-D3(BJ)": 64.5, "ωB97M-V in C-PCM": 54.1}, "energy_without_thermal_terms_by_ωB97M-V_kJ_per_mol": -7.0, "centre": "Si2", "centre's_charge": 1.96, "centre's_neighbours": [{"atoms": "Si2–Si5", "group": "Si(Ge)(Ge)(Ge), which leaves", "length_ang": 4.305, "bond_order": 0, "charge": -0.4}, {"atoms": "Si2–O1", "group": "OH", "length_ang": 1.642, "bond_order": 0.72, "charge": -0.88, "hydrogen_bonds_accepted": 1, "angle_from_the_leaving_atom": 118}, {"atoms": "Si2–O3", "group": "OH", "length_ang": 1.623, "bond_order": 0.78, "charge": -0.91, "hydrogen_bonds_accepted": 0, "angle_from_the_leaving_atom": 45}, {"atoms": "Si2–O4", "group": "OH", "length_ang": 1.631, "bond_order": 0.77, "charge": -0.91, "hydrogen_bonds_accepted": 0, "angle_from_the_leaving_atom": 129}, {"atoms": "Si2–O10", "group": "OH", "length_ang": 1.641, "bond_order": 0.72, "charge": -0.88, "hydrogen_bonds_accepted": 1, "angle_from_the_leaving_atom": 69}]}, {"point": "saddle 2", "what": "Between the two ends of its descents, H27 moves from O10 to Si5.", "unstable_mode_per_cm": "750i", "that_mode_mostly_changes": ["O10–H27", "Si5–H27"], "free_energy_at_25_C_kJ_per_mol": {"ωB97M-V": 48.4, "PBE0-D3(BJ)": 42.0, "r²SCAN-D4": 32.8, "LC-ωPBE-D3(BJ)": 64.2, "ωB97M-V in C-PCM": 50.4}, "energy_without_thermal_terms_by_ωB97M-V_kJ_per_mol": 3.9, "centre": "Si2", "centre's_charge": 1.97, "centre's_neighbours": [{"atoms": "Si2–Si5", "group": "Si(Ge)(Ge)(Ge), which leaves", "length_ang": 4.751, "bond_order": 0, "charge": -0.25}, {"atoms": "Si2–O1", "group": "OH", "length_ang": 1.642, "bond_order": 0.72, "charge": -0.88, "hydrogen_bonds_accepted": 1, "angle_from_the_leaving_atom": 59}, {"atoms": "Si2–O3", "group": "OH", "length_ang": 1.633, "bond_order": 0.76, "charge": -0.91, "hydrogen_bonds_accepted": 0, "angle_from_the_leaving_atom": 110}, {"atoms": "Si2–O4", "group": "OH", "length_ang": 1.628, "bond_order": 0.76, "charge": -0.91, "hydrogen_bonds_accepted": 0, "angle_from_the_leaving_atom": 134}, {"atoms": "Si2–O11", "group": "OH", "length_ang": 1.634, "bond_order": 0.73, "charge": -0.87, "hydrogen_bonds_accepted": 1, "angle_from_the_leaving_atom": 59}], "other_changing_bonds": [{"atoms": "Si5–H27", "length_ang": 1.902, "bond_order": 0.45}, {"atoms": "O10–H27", "length_ang": 1.184, "bond_order": 0.45}]}, {"point": "the products' complex", "molecules": "SiH₄O₄ + Ge₃SiH₁₀ + 3 H₂O", "free_energy_at_25_C_kJ_per_mol": {"ωB97M-V": -83.5, "PBE0-D3(BJ)": -65.5, "r²SCAN-D4": -79.6, "LC-ωPBE-D3(BJ)": -69.9, "ωB97M-V in C-PCM": -78.3}, "energy_without_thermal_terms_by_ωB97M-V_kJ_per_mol": -135.9, "centre": "Si2", "centre's_charge": 1.94, "centre's_neighbours": [{"atoms": "Si2–Si5", "group": "SiH(Ge)(Ge)(Ge), which leaves", "length_ang": 4.689, "bond_order": 0, "charge": 0.13}, {"atoms": "Si2–O1", "group": "OH", "length_ang": 1.635, "bond_order": 0.76, "charge": -0.91, "hydrogen_bonds_accepted": 0}, {"atoms": "Si2–O3", "group": "OH", "length_ang": 1.625, "bond_order": 0.77, "charge": -0.94, "hydrogen_bonds_accepted": 0}, {"atoms": "Si2–O4", "group": "OH", "length_ang": 1.63, "bond_order": 0.77, "charge": -0.94, "hydrogen_bonds_accepted": 0}, {"atoms": "Si2–O9", "group": "OH", "length_ang": 1.655, "bond_order": 0.7, "charge": -0.88, "hydrogen_bonds_accepted": 1}]}], "barrier": {"at_25_C_kJ_per_mol": {"ωB97M-V": 83.4, "PBE0-D3(BJ)": 81.4, "r²SCAN-D4": 73.9, "LC-ωPBE-D3(BJ)": 96.8, "ωB97M-V in C-PCM": 88.2}, "range_over_the_methods_kJ_per_mol": 22.9, "that_range_as_percent_of_ωB97M-V's_barrier": 27, "by_ωB97M-V_it_runs": "from the separate reactants to saddle 1", "its_parts_by_ωB97M-V_kJ_per_mol": {"energy_in_a_vacuum": 61.7, "the_continuum": -26.6, "zero_point_energy": -0.2, "thermal_enthalpy": -2.6, "minus_T_times_entropy": 51.2}, "the_same_rise_by_the_structures'_B3LYP-D4_kJ_per_mol": 99.5}, "rates": [{"celsius": 25, "barrier_by_ωB97M-V_kJ_per_mol": 83.4, "log10_of_the_rate_per_second_in_pure_water": {"ωB97M-V": -1.8, "PBE0-D3(BJ)": -1.5, "r²SCAN-D4": -0.1, "LC-ωPBE-D3(BJ)": -4.2, "ωB97M-V in C-PCM": -2.7}}, {"celsius": 80, "barrier_by_ωB97M-V_kJ_per_mol": 93.4, "log10_of_the_rate_per_second_in_pure_water": {"ωB97M-V": -0.9, "PBE0-D3(BJ)": -0.4, "r²SCAN-D4": 0.6, "LC-ωPBE-D3(BJ)": -2.9, "ωB97M-V in C-PCM": -1.6}}, {"celsius": 160, "barrier_by_ωB97M-V_kJ_per_mol": 107.9, "log10_of_the_rate_per_second_in_pure_water": {"ωB97M-V": -0.1, "PBE0-D3(BJ)": 0.4, "r²SCAN-D4": 1.2, "LC-ωPBE-D3(BJ)": -1.7, "ωB97M-V in C-PCM": -0.6}}], "another_path": {"mechanism": "associative: the centre takes a new group, and the bond breaks afterwards", "points": ["the reactants' complex", {"point": "saddle 3", "what": "Between the two ends of its descents, Si2–O9 forms.", "unstable_mode_per_cm": "114i", "that_mode_mostly_changes": ["Si2–O9"], "free_energy_at_25_C_kJ_per_mol": {"ωB97M-V": 56.3, "PBE0-D3(BJ)": 62.1, "r²SCAN-D4": 57.3, "LC-ωPBE-D3(BJ)": 62.9, "ωB97M-V in C-PCM": 60.3}, "energy_without_thermal_terms_by_ωB97M-V_kJ_per_mol": -5.3, "centre": "Si2", "centre's_charge": 1.55, "centre's_neighbours": [{"atoms": "Si2–Si5", "group": "Si(Ge)(Ge)(Ge), which leaves", "length_ang": 2.341, "bond_order": 0.87, "charge": -0.12}, {"atoms": "Si2–O1", "group": "OH", "length_ang": 1.666, "bond_order": 0.73, "charge": -0.91, "hydrogen_bonds_accepted": 0, "angle_from_the_leaving_atom": 119}, {"atoms": "Si2–O3", "group": "OH", "length_ang": 1.701, "bond_order": 0.66, "charge": -0.93, "hydrogen_bonds_accepted": 0, "angle_from_the_leaving_atom": 101}, {"atoms": "Si2–O4", "group": "OH", "length_ang": 1.676, "bond_order": 0.69, "charge": -0.87, "hydrogen_bonds_accepted": 1, "angle_from_the_leaving_atom": 117}, {"atoms": "Si2–O9", "group": "OH₂", "length_ang": 2.302, "bond_order": 0.21, "charge": -0.75, "hydrogen_bonds_accepted": 0, "angle_from_the_leaving_atom": 83}]}, {"point": "intermediate 2", "what": "an adduct", "molecules": "Ge₃Si₂H₁₄O₄ + 3 H₂O", "free_energy_at_25_C_kJ_per_mol": {"ωB97M-V": 51.4, "PBE0-D3(BJ)": 53.4, "r²SCAN-D4": 51.2, "LC-ωPBE-D3(BJ)": 52.6, "ωB97M-V in C-PCM": 67.9}, "energy_without_thermal_terms_by_ωB97M-V_kJ_per_mol": -14.6, "centre": "Si2", "centre's_charge": 1.57, "centre's_neighbours": [{"atoms": "Si2–Si5", "group": "Si(Ge)(Ge)(Ge), which leaves", "length_ang": 2.357, "bond_order": 0.84, "charge": -0.15}, {"atoms": "Si2–O1", "group": "OH", "length_ang": 1.69, "bond_order": 0.68, "charge": -0.88, "hydrogen_bonds_accepted": 1, "angle_from_the_leaving_atom": 118}, {"atoms": "Si2–O3", "group": "OH", "length_ang": 1.675, "bond_order": 0.72, "charge": -0.91, "hydrogen_bonds_accepted": 0, "angle_from_the_leaving_atom": 119}, {"atoms": "Si2–O4", "group": "OH", "length_ang": 1.734, "bond_order": 0.62, "charge": -0.94, "hydrogen_bonds_accepted": 0, "angle_from_the_leaving_atom": 96}, {"atoms": "Si2–O9", "group": "OH₂", "length_ang": 2.005, "bond_order": 0.33, "charge": -0.72, "hydrogen_bonds_accepted": 0, "angle_from_the_leaving_atom": 91}]}, {"point": "saddle 4", "what": "Between the two ends of its descents, Si2–Si5 breaks and H32 moves from O12 to O10.", "unstable_mode_per_cm": "60i", "that_mode_mostly_changes": ["Si2–Si5"], "free_energy_at_25_C_kJ_per_mol": {"ωB97M-V": 86.3, "PBE0-D3(BJ)": 79.3, "r²SCAN-D4": 73.8, "LC-ωPBE-D3(BJ)": 98.9, "ωB97M-V in C-PCM": 89.6}, "energy_without_thermal_terms_by_ωB97M-V_kJ_per_mol": 23.2, "centre": "Si2", "centre's_charge": 1.78, "centre's_neighbours": [{"atoms": "Si2–Si5", "group": "Si(Ge)(Ge)(Ge), which leaves", "length_ang": 2.889, "bond_order": 0.41, "charge": -0.34}, {"atoms": "Si2–O1", "group": "OH", "length_ang": 1.672, "bond_order": 0.7, "charge": -0.86, "hydrogen_bonds_accepted": 1, "angle_from_the_leaving_atom": 86}, {"atoms": "Si2–O3", "group": "OH", "length_ang": 1.66, "bond_order": 0.74, "charge": -0.9, "hydrogen_bonds_accepted": 0, "angle_from_the_leaving_atom": 86}, {"atoms": "Si2–O4", "group": "OH", "length_ang": 1.676, "bond_order": 0.69, "charge": -0.87, "hydrogen_bonds_accepted": 1, "angle_from_the_leaving_atom": 86}, {"atoms": "Si2–O12", "group": "OH", "length_ang": 1.717, "bond_order": 0.59, "charge": -0.86, "hydrogen_bonds_accepted": 1, "angle_from_the_leaving_atom": 178}], "other_changing_bonds": [{"atoms": "O10–H32", "length_ang": 1.037, "bond_order": 0.63}, {"atoms": "O12–H32", "length_ang": 1.511, "bond_order": 0.2}]}, "intermediate 1", "saddle 2", "the products' complex"], "barrier_at_25_C_kJ_per_mol": {"ωB97M-V": 86.3, "PBE0-D3(BJ)": 81.1, "r²SCAN-D4": 74.6, "LC-ωPBE-D3(BJ)": 98.9, "ωB97M-V in C-PCM": 89.6}}, "net_reaction": {"about": "That bond's reaction with the neutral reagent, between separate molecules in the continuum with no explicit water, each at 1 mol/L but for water, which is pure. Against eight measured equilibria, ωB97M-V's net reactions are 28 kJ/mol (109%) too favourable for the four in which HF replaces a borate's OH, and 6 (47%) off on average for the rest.", "smiles": "O + O[Si](O)(O)[Si]([GeH3])([GeH3])[GeH3] >> O[Si](O)(O)O + [GeH3][SiH]([GeH3])[GeH3]", "free_energy_at_25_C_kJ_per_mol": {"ωB97M-V": -114.8, "PBE0-D3(BJ)": -94.9, "r²SCAN-D4": -110.2, "LC-ωPBE-D3(BJ)": -98.8, "CCSD(T)": -112.6, "ωB97M-V in C-PCM": -119.2}, "energy_without_thermal_terms_by_ωB97M-V_kJ_per_mol": -93.2}, "other_saddles_or_held_points": {"about": "These are the structures' own B3LYP-D4 energies, with no thermal terms, above the reactants' complex. None is on the paths above.", "list": [{"between": ["the reactants' complex", "an adduct"], "is_a_saddle": true, "energy_kJ_per_mol": 93.6, "changing_bonds_ang": ["O–H 1.15", "O–H 1.53", "O–H 1.03", "O–H 1.28"]}, {"between": ["intermediate 1", "an adduct"], "is_a_saddle": true, "energy_kJ_per_mol": 98.0, "changing_bonds_ang": ["Si–Si 2.94"]}]}, "starts_in_the_search": 8896, "series": ["Si(OH)₃ bound to a larger piece of Si or SiGe, in which what changes is the group that leaves", "Si(OH)₃–Si(GeH₃)₃ with each etchant"], "structures_ang": {"the separate cluster": ["O 0.685 -2.444 1.155", "Si 1.190 -0.873 1.111", "O 2.767 -0.754 0.640", "O 1.292 -0.220 2.624", "Si -0.295 0.252 -0.286", "Ge -2.520 -0.065 0.530", "Ge 0.277 2.573 -0.253", "Ge -0.091 -0.610 -2.506", "H 1.183 -3.085 1.688", "H 3.009 -1.100 -0.233", "H 0.480 -0.151 3.148", "H -2.921 -1.553 0.449", "H -2.626 0.385 2.003", "H -3.529 0.755 -0.300", "H 1.730 2.781 -0.730", "H 0.150 3.146 1.174", "H -0.656 3.377 -1.182", "H -1.044 0.130 -3.468", "H -0.436 -2.113 -2.544", "H 1.353 -0.431 -3.022"], "the reactants' complex": ["O 1.458 -0.860 1.153", "Si 0.230 -1.389 0.177", "O -0.689 -2.431 1.039", "O 0.801 -2.292 -1.072", "Si -1.020 0.432 -0.604", "Ge 0.208 1.758 -2.172", "Ge -1.695 1.875 1.181", "Ge -2.980 -0.394 -1.698", "O 0.656 0.033 3.644", "O 2.767 -1.013 -2.494", "O -1.649 -1.433 3.350", "O 3.354 0.462 -0.205", "H 2.177 -0.321 0.718", "H 3.459 -1.552 -2.909", "H 1.492 -1.884 -1.647", "H -0.685 2.897 -2.712", "H 0.678 0.922 -3.382", "H 1.451 2.408 -1.525", "H -0.476 2.386 1.981", "H -2.438 3.107 0.619", "H -2.648 1.162 2.164", "H -3.833 0.760 -2.266", "H -2.606 -1.328 -2.869", "H -3.860 -1.195 -0.713", "H 0.439 0.973 3.543", "H 1.023 -0.231 2.767", "H 2.406 -0.463 -3.209", "H 3.248 0.003 -1.070", "H -0.869 -0.857 3.554", "H -2.366 -0.811 3.149", "H 3.066 1.373 -0.376", "H -1.100 -2.098 1.883"], "saddle 1": ["O -1.457 -2.120 -1.415", "Si -0.888 -0.565 -1.350", "O 0.558 -0.181 -2.073", "O -1.612 0.520 -0.350", "Si 0.654 -1.403 0.946", "Ge 2.726 -0.280 1.445", "Ge 1.351 -3.699 1.166", "Ge -0.529 -1.092 3.016", "O -0.155 3.413 -1.698", "O -2.014 2.327 -3.110", "O -0.027 2.389 0.871", "O -1.857 -0.056 -2.720", "H -1.039 -2.740 -0.800", "H 1.341 -0.368 -1.536", "H -1.037 1.074 0.223", "H 3.452 -0.716 2.748", "H 3.774 -0.432 0.310", "H 2.529 1.258 1.597", "H 2.389 -4.104 0.084", "H 0.162 -4.683 0.978", "H 1.996 -4.089 2.526", "H -1.875 -1.867 3.034", "H 0.223 -1.543 4.301", "H -0.908 0.394 3.259", "H -0.199 4.381 -1.655", "H -0.110 3.107 -0.761", "H -2.882 2.641 -2.805", "H -1.306 2.788 -2.528", "H 0.859 2.120 1.171", "H -0.406 2.890 1.611", "H -1.954 1.187 -2.939", "H -1.756 -0.551 -3.548"], "intermediate 1": ["O 2.234 -2.771 0.487", "Si 0.929 -2.520 -0.477", "O 1.256 -1.195 -1.356", "O 0.622 -3.799 -1.442", "Si -0.651 1.479 -0.694", "Ge -2.093 2.087 1.141", "Ge -0.837 3.491 -2.001", "Ge -2.246 0.115 -1.881", "O 1.544 0.824 1.663", "O -0.366 -2.344 0.516", "O 3.639 -0.534 1.203", "O -0.036 -0.810 2.793", "H 2.289 -3.568 1.036", "H 0.878 -0.322 -1.072", "H 1.225 -4.011 -2.171", "H -1.424 3.096 2.116", "H -2.460 0.862 2.030", "H -3.461 2.732 0.769", "H -0.107 4.696 -1.343", "H -2.285 3.992 -2.270", "H -0.190 3.348 -3.407", "H -1.752 -0.309 -3.293", "H -3.658 0.730 -2.109", "H -2.520 -1.231 -1.143", "H 2.418 0.310 1.439", "H 1.053 1.010 0.797", "H -1.235 -2.154 0.122", "H -0.231 -1.413 2.038", "H 4.153 -0.221 0.442", "H 3.260 -1.403 0.930", "H 0.919 0.172 2.181", "H -0.870 -0.338 2.958"], "saddle 2": ["O 2.068 -1.258 -0.385", "Si 1.921 -0.937 -1.988", "O 1.501 -2.289 -2.802", "O 3.313 -0.233 -2.454", "Si -1.485 0.267 1.098", "Ge -2.730 -0.028 -0.939", "Ge -3.296 0.708 2.623", "Ge -1.030 -2.027 1.659", "O 2.957 0.650 1.410", "O 0.890 2.235 1.027", "O 0.801 0.195 -2.356", "O 1.098 2.822 -1.530", "H 1.389 -1.808 0.048", "H 1.930 -3.130 -2.585", "H 4.160 -0.613 -2.180", "H -1.847 -0.544 -2.116", "H -3.347 1.296 -1.463", "H -3.901 -1.044 -0.868", "H -3.953 2.092 2.370", "H -2.824 0.737 4.102", "H -4.460 -0.320 2.578", "H -0.017 -2.698 0.681", "H -2.258 -2.977 1.643", "H -0.386 -2.188 3.062", "H 2.699 -0.096 0.821", "H 2.987 0.274 2.303", "H -0.030 1.490 1.065", "H 0.962 2.517 0.059", "H -0.143 -0.045 -2.318", "H 1.700 1.660 1.215", "H 0.365 3.362 -1.864", "H 0.964 1.929 -1.920"], "the products' complex": ["O -1.064 -0.600 3.994", "Si -1.334 -0.624 2.382", "O -0.395 -1.832 1.836", "O -2.920 -0.851 2.083", "Si 1.703 0.351 -1.055", "Ge 1.333 2.712 -0.984", "Ge 2.795 -0.305 0.968", "Ge 3.065 -0.214 -2.935", "O -0.960 0.831 1.691", "O -1.139 -2.749 -0.585", "O -3.286 -1.016 -0.612", "O -2.131 1.425 -0.783", "H -1.412 0.140 4.514", "H -0.598 -2.196 0.931", "H 0.398 -0.351 -1.174", "H 2.690 3.448 -0.999", "H 0.514 3.200 -2.198", "H 0.587 3.122 0.302", "H 4.239 0.242 0.967", "H 2.864 -1.838 1.117", "H 2.078 0.274 2.207", "H 2.392 0.206 -4.260", "H 4.426 0.507 -2.841", "H 3.332 -1.733 -2.996", "H -0.051 1.161 1.777", "H -2.720 2.187 -0.674", "H -1.929 -2.177 -0.736", "H -0.505 -2.483 -1.269", "H -4.131 -1.127 -1.073", "H -3.193 -0.939 1.135", "H -1.681 1.325 0.086", "H -2.968 -0.097 -0.815"], "saddle 3": ["O 0.205 2.495 0.919", "Si 0.081 1.377 -0.310", "O -0.302 2.364 -1.642", "O 1.525 0.818 -0.952", "Si -1.740 -0.095 -0.302", "Ge -2.206 -1.232 1.746", "Ge -3.731 1.083 -0.927", "Ge -1.345 -1.716 -2.018", "O 0.781 0.080 1.458", "O 3.326 0.824 2.292", "O 3.645 -0.621 -0.047", "O 1.670 -2.424 0.685", "H 0.105 3.411 0.618", "H -1.133 2.859 -1.613", "H 1.693 1.163 -1.844", "H -2.244 -0.249 2.936", "H -1.163 -2.325 2.057", "H -3.590 -1.917 1.664", "H -4.069 2.192 0.094", "H -4.936 0.119 -0.987", "H -3.589 1.751 -2.312", "H -0.195 -2.680 -1.645", "H -0.960 -1.029 -3.347", "H -2.599 -2.579 -2.277", "H 1.623 0.446 1.822", "H 1.013 -0.846 1.203", "H 3.547 1.758 2.155", "H 3.665 0.362 1.492", "H 2.923 -0.079 -0.454", "H 4.364 -0.646 -0.696", "H 2.480 -1.993 0.333", "H 1.157 -2.673 -0.100"], "intermediate 2": ["O 1.540 1.417 1.681", "Si 0.177 1.584 0.696", "O -1.134 2.507 1.179", "O 0.797 2.859 -0.303", "Si -0.107 0.036 -1.058", "Ge -1.934 0.845 -2.374", "Ge 1.836 0.024 -2.461", "Ge -0.540 -2.276 -0.614", "O -0.622 0.304 2.017", "O 2.918 -0.981 1.403", "O 0.726 -1.874 2.765", "O -3.194 -0.189 1.376", "H 2.219 2.079 1.483", "H -1.176 3.353 0.709", "H 1.589 2.659 -0.823", "H -2.157 -0.010 -3.643", "H -3.255 0.818 -1.568", "H -1.704 2.305 -2.824", "H 1.563 -0.659 -3.819", "H 2.994 -0.746 -1.784", "H 2.344 1.457 -2.748", "H -0.991 -2.970 -1.921", "H -1.644 -2.520 0.437", "H 0.733 -3.008 -0.132", "H -1.571 0.081 1.819", "H -0.143 -0.543 2.249", "H 2.936 -1.189 0.455", "H 2.492 -0.094 1.456", "H 0.354 -2.701 2.422", "H 1.560 -1.731 2.253", "H -3.251 -1.125 1.124", "H -3.356 0.290 0.546"], "saddle 4": ["O -1.343 0.761 -0.673", "Si -1.180 -0.570 0.326", "O -1.619 -2.094 -0.163", "O -0.238 -0.403 1.702", "Si 1.302 -1.043 -1.074", "Ge 2.139 -3.298 -1.106", "Ge 1.329 -0.489 -3.414", "Ge 3.221 0.169 -0.276", "O -0.714 1.607 3.532", "O -2.918 2.000 2.278", "O -2.268 3.234 0.126", "O -2.673 -0.240 1.107", "H -0.622 0.887 -1.307", "H -0.930 -2.609 -0.607", "H 0.712 -0.544 1.574", "H 1.079 -4.297 -1.645", "H 2.499 -3.802 0.318", "H 3.410 -3.526 -1.969", "H 2.704 -0.633 -4.122", "H 0.882 0.979 -3.659", "H 0.340 -1.365 -4.228", "H 4.566 -0.160 -0.980", "H 3.034 1.703 -0.418", "H 3.468 -0.080 1.238", "H -0.440 0.882 2.916", "H -0.044 2.300 3.431", "H -2.065 1.981 2.848", "H -2.725 2.621 1.486", "H -3.009 3.539 -0.422", "H -1.956 2.393 -0.288", "H -3.032 -0.968 1.635", "H -2.910 1.063 1.835"]}, "run_times": ["search by a learned potential (OrbMol-v2) plus a model of solvation (32 atoms): 785 s on 32 vCPUs (AMD EPYC).", "convergence of saddles, with the descents to their ends, by B3LYP-D4 in C-PCM water, in PySCF, 7 runs (32 atoms): 1,084 to 2,163 s each on 16 vCPUs (AMD EPYC, Intel Xeon).", "relaxation of the lowest candidates by B3LYP-D4 in C-PCM water, in PySCF, 4 runs (32 atoms): 791 to 1,305 s each on 16 vCPUs (AMD EPYC).", "vibrations by B3LYP-D4 in C-PCM water, in PySCF, 8 runs (32 atoms): 1,115 to 2,002 s each on 32 vCPUs (AMD EPYC, Intel Xeon).", "def2-TZVPD single points in PySCF, in four functionals in SMD water, and in ωB97M-V also in C-PCM and a vacuum, 10 runs (32 atoms): 1,107 to 1,575 s each on 8 vCPUs (AMD EPYC, Intel Xeon).", "search by a learned potential (OrbMol-v2) plus a model of solvation, 3 runs (12 to 20 atoms): 114 to 287 s each on 16 vCPUs (AMD EPYC, Intel Xeon).", "relaxation of the lowest candidates by B3LYP-D4 in C-PCM water, in PySCF (20 atoms): 371 s on 8 vCPUs (AMD EPYC).", "vibrations by B3LYP-D4 in C-PCM water, in PySCF, 2 runs (14 to 20 atoms): 179 to 698 s each on 16 vCPUs (AMD EPYC).", "relaxation of the lowest candidates by B3LYP-D4 in C-PCM water, in PySCF, 4 runs (3 to 14 atoms): 17 to 133 s each on 4 vCPUs (AMD EPYC).", "vibrations by B3LYP-D4 in C-PCM water, in PySCF, 3 runs (3 to 12 atoms): 7 to 235 s each on 4 vCPUs (AMD EPYC, Intel Xeon).", "search by a learned potential (OrbMol-v2) plus a model of solvation, 2 runs (3 to 9 atoms): 10 to 208 s each on 4 vCPUs (AMD EPYC).", "def2-TZVPD single points in PySCF, in four functionals in SMD water, and in ωB97M-V also in C-PCM and a vacuum, 5 runs (3 to 20 atoms): 18 to 623 s each on 4 vCPUs (AMD EPYC, Intel Xeon)."]}